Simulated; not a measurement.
{"formula": "Ca2Rh3IrSn4", "space_group": "P-4m2", "property": "relaxed structure and formation energy", "method": {"name": "r²SCAN", "program": "dft", "known_error": "On alloys and other crystals with few anions or none in our tests, it missed measured formation enthalpies by 0.05 eV per atom and volumes by 1.5% on average. Its competing phases and elements may have used any of our builds. Put on one zero, their energies agreed within 0.13 meV per atom in nine of ten, but about one magnetic run in fifty ended in another state."}, "notes": ["A learned potential took the relaxation's first steps, and DFT finished it. No distortion of lower symmetry was looked for, except any that an order of spins or orbitals brings, so the crystal may be unstable against one.", "The values with spin–orbit coupling rest on a further run, with no atom moved. All the others leave it out.", "The hull is built from a list of measured and predicted phases of these elements, in the same method. Most of those were relaxed by a learned potential and then loosely by DFT, which in a few left the potential's cell as it was.", "In our tests the cohesive energies of 22 transition metals missed by 0.4 eV per atom on average, and a compound carries its elements' errors in proportion.", "The states at the Fermi level are averaged over about 0.1 eV.", "A label such as Rh1 counts that element's sites, in the structure's order.", "The formation energy is relative to fcc Ca, fcc Rh, fcc Ir and grey Sn.", "Our list of phases has no other structure of this formula, so none was compared.", "r²SCAN puts grey tin, the reference for Sn, about 0.1 eV per atom too far below white tin, the metal (against the real difference in Mehl et al., arXiv:2010.07168). So a metal's formation energy can be about 0.1 eV too high for each Sn atom, as our fit to measured intermetallics also finds, with a wide scatter. That changes its energy above the hull only where elemental Sn is a competing phase."], "structure": {"cell": {"a": 4.434, "c": 10.834}, "sites": [["Ca", "2g", 0, 0.5, 0.24], ["Rh", "1a", 0, 0, 0], ["Rh", "2g", 0, 0.5, 0.632], ["Ir", "1b", 0.5, 0.5, 0], ["Sn", "1c", 0.5, 0.5, 0.5], ["Sn", "1d", 0, 0, 0.5], ["Sn", "2g", 0, 0.5, 0.871]], "relaxed_in": "r²SCAN", "before_relaxation": {"source": "a calculated one from the Alexandria database", "space_group": "P-4m2", "cell": {"a": 4.485, "c": 10.849}, "sites": [["Ca", "2g", 0, 0.5, 0.2393], ["Rh", "1a", 0, 0, 0], ["Rh", "2g", 0, 0.5, 0.6318], ["Ir", "1b", 0.5, 0.5, 0], ["Sn", "1c", 0.5, 0.5, 0.5], ["Sn", "1d", 0, 0, 0.5], ["Sn", "2g", 0, 0.5, 0.8709]]}}, "values": {"formation_energy_eV_per_atom": -0.614, "energy_above_hull_meV_per_atom": 21, "cohesive_energy_eV_per_atom": 4.68, "band_gap_eV": 0.0, "states_at_fermi_level_per_eV_per_atom": 0.49, "unenhanced_sommerfeld_coefficient_mJ_per_K2_per_mol_of_atoms": 1.15, "density_g_per_cm3": 8.23, "volume_Å3_per_atom": 21.3, "magnetic_order": "none", "formation_energy_with_spin_orbit_eV_per_atom": -0.607, "band_gap_with_spin_orbit_eV": 0.0, "states_at_fermi_level_with_spin_orbit_per_eV_per_atom": 0.5, "dimensions_of_bonding": 3, "is_polar": false, "nearest_neighbours_Å": {"Rh–Sn": 2.59, "Ir–Sn": 2.62, "Ca–Sn": 3.36}, "neighbours": {"Ca": "8 Sn (4 at 3.36 and 4 at 3.59 Å), 6 Rh (2 at 3.42 and 4 at 3.43 Å) and 2 Ir at 3.42 Å [1 more Sn at 4.00 Å]", "Rh1": "4 Sn at 2.62 Å, 4 Ir at 3.14 Å and 4 Ca at 3.42 Å", "Rh2": "5 Sn (1 at 2.59 and 4 at 2.64 Å) and 4 Ca at 3.43 Å", "Ir": "4 Sn at 2.62 Å, 4 Rh at 3.14 Å and 4 Ca at 3.42 Å", "Sn1 and Sn2": "4 Rh at 2.64 Å, 4 Sn at 3.14 Å and 4 Ca at 3.59 Å [distorted cuboctahedron]", "Sn3": "3 Rh (1 at 2.59 and 2 at 2.62 Å), 2 Ir at 2.62 Å and 4 Ca at 3.36 Å [1 more Ca at 4.00 Å]"}, "lowest_mixture_of_other_formulas": [{"formula": "CaRh4Sn6", "space_group": "I-42m", "share_of_atoms": 0.55, "formation_energy_eV_per_atom": -0.597, "structure_is_from": "OQMD"}, {"formula": "CaRhSn", "space_group": "Pnma", "share_of_atoms": 0.3, "formation_energy_eV_per_atom": -0.751, "structure_is_from": "OQMD"}, {"formula": "CaIr2", "space_group": "P6_3/mmc", "share_of_atoms": 0.15, "formation_energy_eV_per_atom": -0.545, "structure_is_by_analogy": true}], "energy_above_that_mixture_meV_per_atom": 21}, "notes_on_the_results": {"notes": ["No lower state came from starting with parallel or opposed spins."]}, "run_times": {"relaxation_and_ground_state": ["The learned potential PET-MAD, first guess at the structure, which DFT may not use (10 atoms): 14 s on 4 vCPUs (AMD EPYC).", "r²SCAN single point, 9 runs: from 14 s (10 atoms, 144 k-points, light settings) to 44 s (20 atoms, 72 k-points, spin-polarised, light settings) on 4 vCPUs (AMD EPYC), summing to 4.3 min.", "r²SCAN single point, 2 runs (20 atoms, 72 k-points, spin-polarised, light settings): 26 to 30 s each on 16 vCPUs (AMD EPYC).", "r²SCAN relaxation, 2 runs (10 atoms): 13 s (196 k-points, 5 steps) and 20 s (384 k-points, 6 steps) on 16 vCPUs (AMD EPYC).", "r²SCAN single point with band energies (10 atoms, 200 k-points, bands at 121 k-points): 18 s on 16 vCPUs (AMD EPYC).", "r²SCAN single point with density of states (10 atoms, 147 k-points, 1,176-point k-mesh for the density of states): 15 s on 16 vCPUs (AMD EPYC).", "r²SCAN+SOC single point with density of states (10 atoms, 147 k-points, 1,176-point k-mesh for the density of states): 46 s on 16 vCPUs (AMD EPYC).", "Together these used 63 vCPU-minutes."]}}